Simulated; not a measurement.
{"formula": "Bi2Sn2Te5", "space_group": "P-3m1", "property": "one free layer's structure and bands, and the energy to peel it off the crystal", "method": {"name": "r²SCAN+rVV10, with HSE06 for the gap that is marked so", "program": "dft", "known_error": "In our tests its exfoliation energies lay within the wide scatter of measurements for three crystals and 35% under the one measurement for a fourth, the gaps of 11 monolayers were on average a fifth narrower than tunnelling spectra give on a substrate (which itself narrows them), and the ionisation energies of three dichalcogenides were within 0.15 eV of the usual values on a substrate, so that with the narrow gaps their affinities came out 0.4 to 0.6 eV too large, while wide-gap BN's ionisation energy was 1.5 eV too small. Those tests were all without HSE06."}, "notes": ["The layer's other figures leave out spin–orbit coupling.", "The shortest contact between the crystal's layers is Te–Te.", "The layer was relaxed with about 14 Å of vacuum between its images, keeping its symmetry, and wasn't tested for distortions or unstable vibrations. Its cell is converged to about 0.3% by its stress, with any steps made between relaxations in fixed cells.", "The space group and the ground state are the bulk crystal's, as are the sizes of the errors in the later notes, though their warnings about the method hold for the layer too."], "caution": "Some of these results are doubtful; see the notes after them.", "values": {"exfoliation_energy_meV_per_Å2": 19.1, "exfoliation_energy_meV_per_atom": 36, "layer_band_gap_eV": 0.22, "layer_gap_is_direct": false, "layer_least_direct_gap_eV": 0.34, "layer_valence_top_at": "a point 0.2 of the way from Γ to M", "layer_conduction_bottom_at": "Γ", "layer_band_gap_hse06_eV": 0.3, "layer_band_gap_with_spin_orbit_eV": 0.0, "layer_ionisation_energy_eV": 5.08, "layer_electron_affinity_eV": 4.87, "layer_magnetic_order": "none", "layer_thickness_between_outermost_nuclei_Å": 15.38, "layer_strain_when_freed_percent": -0.6, "layer_spacing_in_the_crystal_Å": 18.2, "shortest_contact_between_layers_Å": 3.91}, "structure": {"free_layer": {"layer_group_in_its_standard_setting": "p-3m1", "cell": {"a": 4.374, "b": 4.374, "gamma": 120.0}, "columns": ["element", "x", "y", "height_Å"], "atoms": [["Bi", 0.3333, 0.6667, -2.045], ["Bi", 0.6667, 0.3333, 2.045], ["Sn", 0.0, 0.0, -6.146], ["Sn", 0.0, 0.0, 6.146], ["Te", 0.3333, 0.6667, -7.689], ["Te", 0.6667, 0.3333, -3.789], ["Te", 0.0, 0.0, 0.0], ["Te", 0.3333, 0.6667, 3.789], ["Te", 0.6667, 0.3333, 7.689]], "relaxed_in": "r²SCAN+rVV10"}, "bulk_crystal": {"cell": {"a": 4.399, "c": 18.204}, "sites": [["Bi", "2d", "1/3", "2/3", 0.1115], ["Sn", "2c", 0, 0, 0.334], ["Te", "1a", 0, 0, 0], ["Te", "2d", "1/3", "2/3", 0.4183], ["Te", "2d", "1/3", "2/3", 0.7936]], "relaxed_in": "r²SCAN+rVV10", "starting_structure": "a calculated one from the Alexandria database"}}, "ground_state": {"method": "r²SCAN+rVV10", "program": "dft", "energy_above_hull_meV_per_atom": 27, "magnetic_order": "none"}, "notes_on_the_results": {"notes": ["Where the edges lie is less sure than the gap, since other valleys may come close.", "In HSE06, by the DFT code, at the same positions and without spin–orbit coupling, the layer's gap is 0.30 eV, indirect by 0.12 eV. The crystal's gap in HSE06 is zero.", "In the DFT code's r²SCAN+rVV10, the layer's gap is none, or under 0.05 eV, with spin–orbit coupling and 0.22 eV without. The coupling may have inverted the bands, which wasn't tested.", "The remaining notes are on the crystal's structure and ground state.", "Another structure of this formula, one from OQMD in space group P-3m1 too but with its atoms arranged differently, lies 24 meV per atom below the crystal.", "The ground state's bands, in r²SCAN+rVV10, touch or overlap only slightly, and that functional can close a real gap."]}, "run_times": {"this_property": ["r²SCAN+rVV10 single point, 5 runs (9 atoms, 676 k-points): 12 to 56 s each on 16 vCPUs (AMD EPYC), summing to 2.0 min.", "r²SCAN+rVV10 single point, 3 runs (9 atoms, cell with vacuum): from 11 s (49 k-points) to 19 s (169 k-points) on 4 vCPUs (AMD EPYC), summing to 42 s.", "r²SCAN+rVV10 relaxation in a fixed cell, 3 runs (9 atoms, 169 k-points, cell with vacuum, 5 steps): 11 to 20 s each on 16 vCPUs (AMD EPYC), summing to 45 s.", "r²SCAN+rVV10 single point with band energies, 2 runs (9 atoms, 49 k-points, bands at 38 k-points, cell with vacuum): 8 to 10 s each on 16 vCPUs (AMD EPYC).", "r²SCAN+rVV10 single point with band energies, 2 runs (9 atoms, 49 k-points, cell with vacuum): 13 s (bands at 20 k-points) and 16 s (bands at 19 k-points) on 4 vCPUs (AMD EPYC).", "HSE06 single point with band energies, 3 runs (9 atoms): from 29 s (36 k-points, bands at 2 k-points, cell with vacuum) to 61 s (72 k-points, bands at 6 k-points) on 16 vCPUs (AMD EPYC), summing to 2.0 min.", "r²SCAN+rVV10+SOC single point with band energies (9 atoms, 36 k-points, bands at 12 k-points, cell with vacuum): 12 s on 16 vCPUs (AMD EPYC).", "Together these used 90 vCPU-minutes."]}}